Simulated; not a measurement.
{"formula": "NiPdAs", "space_group": "P-62m", "property": "surface energy and work function", "of": {"face": "(1 0 -1 0)", "termination": "Pd, with As at 0.42 Å beneath it as cut"}, "method": {"name": "r²SCAN on a slab", "program": "dft", "known_error": "In our r²SCAN tests, work functions were 0.2 eV too low on average and up to 0.7 (37 faces of 16 crystals), and five elements' mean surface energies within 21% of measurement; compounds' are untested."}, "notes": ["The slab has no spin, so any moment that Ni would take up at the face is left out.", "The surface stress is rough: in our test on one face of a metal, it went from 0.8 to 1.9 N/m with the mesh and the thickness.", "The cut breaks 17.3 Ni–Pd (2.81 Å), 17.3 Pd–As (2.65 Å), 17.3 Pd–Pd (3.23 Å) and 8.6 Ni–As (2.36 Å) bonds per nm², for the two new faces together.", "The slab is bare and stoichiometric. A learned potential (PET-OMat) chose its cut and starting positions, from which r²SCAN relaxed it. A reconstruction may have been missed, and no other thickness was tried.", "The remaining notes are on the crystal's structure and ground state.", "A real form can lie above another if it is made at high pressure or temperature. DFT can also misrank two forms, as r²SCAN puts rutile above anatase, and hcp Co above bcc."], "caution": "The crystal's structure or ground state is in some doubt; see the notes after the results.", "values": {"surface_energy_J_per_m2": 1.05, "work_function_eV": 4.77, "tensile_surface_stress_averaged_over_directions_N_per_m": 1.8, "outer_atoms_move_out_from_slab_middle_A": {"Pd": -0.24}}, "structure": {"cell": {"a": 6.176, "c": 3.753}, "sites": [["Ni", "3f", 0.2492, 0, 0], ["Pd", "3g", 0.5884, 0, 0.5], ["As", "1b", 0, 0, 0.5], ["As", "2c", "1/3", "2/3", 0]], "relaxed_in": "r²SCAN", "starting_structure": "a calculated one from the Materials Project", "slab": {"atoms": 27, "thickness_A": 16.0, "surface_cell": {"a": 3.75, "b": 6.18, "gamma": 90.0}}}, "ground_state": {"method": "r²SCAN", "program": "dft", "energy_above_hull_meV_per_atom": 27, "magnetic_order": "none"}, "notes_on_the_results": {"notes": ["The remaining notes are on the crystal's structure and ground state.", "The crystal lies 27 meV per atom above another structure of this formula, one built by analogy with a form of NiPdTe, in space group Pnma."]}, "run_times": {"this_property": ["The learned potential PET-OMat, first guess at the structure, which DFT may not use (9 atoms): 7 s on 4 vCPUs (Intel Xeon).", "The learned potential PET-OMat, screening and relaxations of candidate slabs, 3 runs (at most 112 atoms): from 34 s (1 face) to 4.6 min (11 faces) on 16 vCPUs (AMD EPYC), summing to 6.2 min.", "r²SCAN relaxation in a fixed cell (45 atoms, 25 k-points, cell with vacuum, 4 steps): 75 s on 16 vCPUs (AMD EPYC).", "r²SCAN single point (45 atoms, 64 k-points, cell with vacuum): 2.0 min on 16 vCPUs (AMD EPYC).", "r²SCAN single point (9 atoms, 1,792 k-points): 2.2 min on 4 vCPUs (Intel Xeon 6975P-C).", "r²SCAN relaxation in a fixed cell, 2 runs (27 atoms, cell with vacuum): 25 s (36 k-points, 5 steps) and 53 s (60 k-points, 4 steps) on 16 vCPUs (AMD EPYC).", "r²SCAN single point, 2 runs (27 atoms, cell with vacuum): 25 s (81 k-points) and 48 s (135 k-points) on 16 vCPUs (AMD EPYC).", "r²SCAN single point, 2 runs (9 atoms): 27 s (1,458 k-points) and 96 s (1,755 k-points) on 4 vCPUs (AMD EPYC).", "Together these used 3.5 vCPU-hours.", "These runs were for 3 cuts of its faces together."]}}